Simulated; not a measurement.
{"formula": "HfCuSiAs", "space_group": "P4/nmm", "property": "thermal expansion", "method": {"name": "the quasi-harmonic approximation to first order (Grüneisen's relation), by finite displacements in r²SCAN", "program": "The DFT code for the forces and stresses, with our own scripts for the phonons and their sums", "known_error": "In our test of r²SCAN on 24 metals, mostly elements, the mean coefficient near 300 K was typically 10% from the measured one, and nine in ten were within 27%, while along an axis r²SCAN and PBEsol differed by up to 7 × 10⁻⁶/K in seven metals, and by 17 in a layered one."}, "notes": ["The phonons are frozen waves at one special wavevector, in a supercell of 32 atoms, with the crystal pulled and pushed by up to 0.8%.", "The modes and the stiffness are kept as at 0 K, so above 300 K a real crystal's coefficient usually rises further than these do.", "The full quasi-harmonic approximation, which lets the crystal soften as it swells, is no surer than the first order. Here the full approximation takes each frequency as a straight line in the strain. In our test on seven cubic crystals, a fifth to a third of its rise over the first-order value came from that simplification.", "In our test, a finer set of wavevectors typically moved the Grüneisen parameter of a group of modes by under 0.1, but by up to 0.4, and its mean frequency by up to 6%.", "The listed modes are at the volume of 0 K, and their Grüneisen parameters are for pressure from all sides. A single mode's is less sure than a group's, above all at a low frequency.", "In a metal the axes are much less sure than their mean.", "Left out are defects, melting and other changes of phase, and any anharmonicity beyond the modes' shift with strain.", "A mean coefficient is over the directions, and at one temperature unless a range is named. The bulk moduli are Reuss's bound. Those at 0 and 300 K are the static lattice's at those temperatures' volumes, so they have only the softening that comes from swelling. The modes are grouped by frequency, and their Grüneisen parameters are weighted by heat capacity. Those, the thermal pressures and any compliances are at the volume of 0 K with zero-point motion, and the mean coefficient is the thermal pressure over three times the modulus there.", "Wavevectors q are in the reciprocal axes of the conventional cell.", "The values leave out spin–orbit coupling."], "structure": {"origin_choice": 2, "cell": {"a": 3.622, "c": 9.675}, "sites": [["Hf", "2c", 0.25, 0.25, 0.2813], ["Cu", "2a", 0.75, 0.25, 0], ["Si", "2b", 0.75, 0.25, 0.5], ["As", "2c", 0.25, 0.25, 0.8211]], "relaxed_in": "r²SCAN", "starting_structure": "a calculated one from the Materials Project"}, "values": {"mean_linear_expansion_at_300_K_1e-6_per_K": 10.8, "expansion_by_axis_at_300_K_1e-6_per_K": {"a": 10.3, "b": 10.3, "c": 12.0}, "thermal_pressure_by_axis_at_300_K_MPa_per_K": {"a": 4.5, "b": 4.5, "c": 4.0}, "compliances_at_0_K_per_TPa": {"S11 + S12": 3.9, "S13": -1.88, "S33": 7.29}, "mean_linear_expansion_by_temperature_1e-6_per_K": {"100 K": 7.0, "200 K": 10.0, "300 K": 10.8, "400 K": 11.2, "500 K": 11.3, "700 K": 11.5, "1000 K": 11.6, "1300 K": 11.7}, "mean_linear_expansion_from_300_to_1000_K_1e-6_per_K": 11.4, "fully_quasi_harmonic_expansion_at_300_K_1e-6_per_K": 11.5, "mean_gruneisen_parameter_at_300_K": 1.77, "mean_frequency_by_third_of_the_modes_cm-1": {"lowest": 103, "middle": 176, "highest": 278}, "gruneisen_parameter_by_third_of_the_modes": {"lowest": 1.8, "middle": 1.9, "highest": 1.7}, "part_of_mean_expansion_by_third_of_the_modes_1e-6_per_K": {"lowest": 3.8, "middle": 3.9, "highest": 3.1}, "thermal_pressure_at_300_K_MPa_per_K": 4.3, "zero_point_swelling_percent_of_volume": 0.45, "volume_at_300_K_Å3_per_atom": 16.04, "density_at_300_K_g_per_cm3": 8.93, "static_bulk_modulus_GPa": 134, "bulk_modulus_at_0_K_GPa": 132, "bulk_modulus_at_300_K_GPa": 129, "heat_capacity_at_constant_pressure_at_300_K_J_per_K_mol_atoms": 23.7, "specific_heat_at_300_K_J_per_g_K": 0.274, "electrons_part_of_heat_capacity_J_per_K_mol_atoms": 0.1, "calculated_wavevectors": [{"at": "q = (1/4, 1/4, 1/2)", "modes_as_cm-1_and_gruneisen_parameter": [[74, 2.0], [89, 1.5], [92, 1.1], [97, 1.4], [101, 2.4], [115, 1.7], [124, 2.5], [131, 1.6], [135, 2.0], [142, 2.3], [142, 1.9], [159, 1.8], [199, 1.86], [207, 1.05], [211, 2.08], [213, 1.88], [217, 2.21], [224, 2.15], [225, 1.94], [298, 1.23], [299, 1.47], [311, 1.6], [318, 1.08], [332, 1.55]]}]}, "ground_state": {"method": "r²SCAN", "program": "dft", "energy_above_hull_meV_per_atom": 12, "magnetic_order": "none"}, "notes_on_the_results": {"notes": ["The wavevectors were chosen by the learned potentials PET-OMAD and PET-MAD, which give 11.8 and 12.9 × 10⁻⁶/K for the mean coefficient at 300 K, on structures that the potentials relaxed and DFT didn't. In our tests such a set typically missed a denser one's mean coefficient by 1%, and one time in ten by 4%, and an axis by three times as much.", "No mode at these wavevectors has a negative Grüneisen parameter.", "In DFT the crystal has no imaginary mode at the wavevectors that were calculated for these numbers, near the volume that zero-point motion gives it. The electrons are smeared by 0.25 eV, which can hide an instability that comes from states near the Fermi level. The crystal is stable throughout the zone in the learned potentials PET-OMAD, PET-MAD and PET-OMat, on structures that the potentials relaxed and DFT didn't.", "A separate calculation of its harmonic spectrum, by frozen waves, found no imaginary mode at its own wavevectors."]}, "run_times": {"this_property": ["The learned potential PET-OMAD, relaxation, and quasi-harmonic phonons in supercells (8-atom unit cell): 73 s on 4 vCPUs (Intel Xeon).", "The learned potential PET-MAD, relaxation, and quasi-harmonic phonons in supercells (8-atom unit cell): 1.9 min on 4 vCPUs (Intel Xeon).", "The learned potential PET-OMat, relaxation, and quasi-harmonic phonons in supercells (8-atom unit cell): 73 s on 4 vCPUs (Intel Xeon).", "r²SCAN single point, 14 runs (8 atoms, 726 k-points): 35 to 41 s each on 4 vCPUs (Intel Xeon), summing to 8.8 min.", "r²SCAN single point, 16 runs (32 atoms, 60 k-points): 45 s to 2.1 min each on 16 vCPUs (Intel Xeon), summing to 21 min.", "Together these used 6.4 vCPU-hours."]}}